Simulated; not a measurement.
{"formula": "BaTiO3", "space_group": "P6_3/mmc", "property": "quasiparticle band gap", "method": {"name": "G₀W₀ from r²SCAN with the DFT code's correction for the incomplete basis, without phonons or spin–orbit coupling, but for the values that name the coupling", "program": "The DFT code, with the basis correction from", "known_error": "In our tests on 28 compounds of Ti, V or Cr, G₀W₀ from r²SCAN with the basis correction and the self-energy's diagonal alone missed 9 measured band gaps by 0.3 eV on average (by 6% in the median) and by 0.9 at worst, and was too wide in 7 and too narrow in 2. It lay from 0.27 eV below to 2.61 eV above the 19 measured optical gaps, which excitons can lower, and differed from them by 32% in the median. Spin–orbit coupling was included in 24 of those tests."}, "notes": ["For the gap with spin–orbit coupling, each band edge is moved as the coupling moves it in r²SCAN.", "Excitons absorb light below this gap: by some tens of meV in a covalent semiconductor, by up to several tenths of an eV in an oxide, and by 1 to 4 eV where molecular ions or separate groups, such as NO₂⁻ or VO₄³⁻, hold them.", "The remaining notes are on the crystal's structure and ground state.", "The crystal lies 8 meV per atom above another structure of this formula, a measured one (COD 9016624) in space group R3m.", "A real form can lie above another if it is made at high pressure or temperature. DFT can also misrank two forms, as r²SCAN puts rutile above anatase, and hcp Co above bcc."], "values": {"band_gap_eV": 3.36, "gap_type": "direct", "valence_top_at": "Γ", "conduction_bottom_at": "Γ", "least_direct_gap_eV": 3.36, "numerical_error_eV": 0.25, "quasiparticle_weight_at_valence_top": 0.73, "quasiparticle_weight_at_conduction_bottom": 0.75, "gap_between_the_same_states_in_r²SCAN_eV": 2.24, "gap_between_the_same_states_with_bare_exchange_eV": 14.2, "band_gap_with_spin_orbit_eV": 3.36, "least_direct_gap_with_spin_orbit_eV": 3.36}, "measured": ["Measured on BaTiO3 (P4mm): band gap 3.2 eV.", "Measured on BaTiO3 (perovskite): band gap 3.4 eV (thermal gap (electron-hole ionisation enthalpy), extrapolated to 0 K).", "Measured on BaTiO3 (perovskite, P4mm): band gap 3.3 eV (approximate).", "Measured on BaTiO3 (tetragonal, P4mm): smallest direct gap 3.13 eV (single crystal, 298 K, from k^2 extrapolation, optical absorption edge).", "Measured on BaTiO3 (P4mm): smallest direct gap 3.05 eV (298 K, optical absorption)."], "structure": {"cell": {"a": 5.727, "c": 13.954}, "sites": [["Ba", "2b", 0, 0, 0.25], ["Ba", "4f", "1/3", "2/3", 0.097], ["Ti", "2a", 0, 0, 0], ["Ti", "4f", "1/3", "2/3", 0.6537], ["O", "6h", 0.5179, 0.0358, 0.25], ["O", "12k", 0.1652, 0.3304, 0.5806]], "relaxed_in": "r²SCAN", "starting_structure": "a measured one from the Crystallography Open Database"}, "ground_state": {"method": "r²SCAN", "program": "dft", "energy_above_hull_meV_per_atom": 8, "band_gap_eV": 2.24, "magnetic_order": "none"}, "notes_on_the_results": {"notes": ["On 18 k-points, with the screening and the empty bands cut off at 100 eV, G₀W₀'s gap is an unconverged 3.39 eV between the final edge states. Extrapolating the mesh, from 9 and 18 points, changes that by 0.00 eV. The DFT code's own correction for the incomplete basis, taken from two further runs on that finer mesh, one without it and one with it and with the program's own choice of bands and screening cutoff, changes it by −0.03 eV. The numerical error is about ±0.25 eV, mostly from the basis. The basis's share of that error isn't measured for this crystal, but is taken as 40% of the correction, and at least 0.25 eV.", "The compact d levels of Ti converge very slowly with the basis in GW, so where they form a band edge, the gap rests on the DFT code's correction for that basis, and may be off by a few tenths of an eV. Its accuracy isn't established for Ti, where the error may be larger.", "Spin–orbit coupling changes r²SCAN's gap by under 0.02 eV.", "As is usual, this G₀W₀ takes only the self-energy's diagonal, and linearises the quasiparticle equation. The weights Z are from the runs without the basis correction.", "The DFT code gives the quasiparticle levels and their correction for the basis, and our own scripts extrapolate them in k-points and interpolate them onto a denser mesh of k-points."]}, "run_times": {"this_property": ["G₀W₀@r²SCAN quasiparticle energies with their ground state (30 atoms, 9 k-points, 1,020 bands, 100 eV screening cutoff): 73 s on 4 vCPUs (AMD EPYC).", "G₀W₀@r²SCAN quasiparticle energies with their ground state (30 atoms, 18 k-points, 1,020 bands, 100 eV screening cutoff): 71 s on 16 vCPUs (AMD EPYC).", "r²SCAN single point with band energies (30 atoms, 32 k-points, bands at 4 k-points): 17 s on 4 vCPUs (AMD EPYC).", "G₀W₀@r²SCAN quasiparticle energies without the basis correction, with their ground state (30 atoms, 18 k-points, 1,020 bands, 100 eV screening cutoff): 1.8 min on 4 vCPUs (Intel Xeon).", "G₀W₀@r²SCAN quasiparticle energies with the basis correction, with their ground state (30 atoms, 18 k-points, 687 bands, 101 eV screening cutoff): 2.0 min on 4 vCPUs (Intel Xeon).", "r²SCAN+SOC single point with band energies (30 atoms, 32 k-points, with a search for the band edges over many further k-points): 22 s on 16 vCPUs (AMD EPYC).", "Together these used 46 vCPU-minutes."]}}